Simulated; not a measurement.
{"formula": "ScPd", "space_group": "Pm-3m", "property": "relaxed structure and ground state", "method": {"name": "r²SCAN", "program": "dft", "in_general": "The crystal is relaxed with density functional theory in a plane-wave PAW code, using r²SCAN, a meta-GGA functional, with spin. DFT starts from a learned potential's guess (PET-MAD or PET-OMat) where that lies near the starting structure, and from the starting structure too where the guess goes far. A few collinear magnetic orders are tried wherever a moment survives, and the relaxation keeps the starting symmetry unless such an order lowers it. All this is at 0 K, for perfectly ordered crystals, without zero-point energy, spin–orbit coupling, a Hubbard U or long-range dispersion forces."}, "structure": {"cell": {"a": 3.294}, "sites": [["Sc", "1a", 0, 0, 0], ["Pd", "1b", 0.5, 0.5, 0.5]], "relaxed_in": "r²SCAN", "starting_structure": "a measured one from the Crystallography Open Database", "before_relaxation": {"space_group": "Pm-3m", "cell": {"a": 3.283}, "sites": [["Sc", "1a", 0, 0, 0], ["Pd", "1b", 0.5, 0.5, 0.5]]}}, "values": {"volume_Å3_per_atom": 17.87, "density_g_per_cm3": 7.03, "formation_energy_eV_per_atom": -0.908, "cohesive_energy_eV_per_atom": 4.97, "band_gap_eV": 0.0, "magnetic_order": "none"}, "measured": ["Measured at an unlisted temperature: a = 3.283 Å (Transactions of the Metallurgical Society of AIME 224, 1082, 1962; COD 1523179). The relaxed volume is 1.0% larger."], "notes_on_the_results": {"notes": ["Relaxed ScPd: space group Pm-3m, 2 atoms in the primitive cell, 17.87 Å³ per atom, 7.03 g/cm³", "Neighbours: Sc has 8 Pd at 2.85 Å and 6 Sc at 3.29 Å. Pd has 8 Sc at 2.85 Å and 6 Pd at 3.29 Å.", "Formation energy: −0.908 eV per atom, from hcp Sc (space group P6_3/mmc, ferromagnetic in r²SCAN, unlike the real metal; the moments lower it by about 40 meV per atom) and fcc Pd (space group Fm-3m, ferromagnetic in r²SCAN, unlike the real metal; the moments lower it by about 10 meV per atom).", "Magnetism: no moments. No lower state came from starting with parallel or opposed spins.", "Band gap (r²SCAN): none, so it is a metal. The density of states at the Fermi level, averaged over about 0.1 eV, is 0.60 per eV per atom."]}, "run_times": {"this_calculation": ["r²SCAN single point, 9 runs: from 2 s (2 atoms, 256 k-points, spin-polarised) to 15 s (4 atoms, 1,024 k-points, spin-polarised, light settings) on 4 vCPUs (AMD EPYC), summing to 45 s.", "r²SCAN relaxation, 2 runs (2 atoms): 5 s (2,916 k-points, 2 steps) and 15 s (5,488 k-points, 4 steps) on 4 vCPUs (AMD EPYC).", "r²SCAN single point with band energies (2 atoms, 1,372 k-points, bands at 204 k-points): 3 s on 4 vCPUs (AMD EPYC).", "Together these used 4.5 vCPU-minutes."]}}